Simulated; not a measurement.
{"formula": "C19H13BrO3S", "space_group": "P-1", "property": "point defect", "of": {"defect": "N on O's site", "site": ["O", "2i", 0.2828, 0.7166, 0.0065]}, "method": {"name": "HSE06 supercell at one k-point, with the atoms held where r²SCAN+rVV10 left them after a search in PBEsol, and corrected for its size", "program": "VASP 6.6.1, with our DFT code for the band gap and the permittivities, and pydefect 0.10.1 for the correction"}, "notes": ["Charges from +1 to −1 were calculated, in a supercell of 148 atoms whose images lie 11.6 Å apart. There, at one mean-value k-point, away from Γ, VASP relaxed 13 defect structures with PBEsol, and then, with r²SCAN+rVV10, the best at each charge that the defect held. A relaxation stops, often at its first step in the second functional, once it is predicted to gain under 4 meV more in the first or 8 meV in the second, and that gain is counted. One that runs out of steps may have up to 50 meV left. The size correction (after Kumagai and Oba) uses a static permittivity of 2.8 to 3.9 by axis. Of three sites it is on the one that is lowest at a charge of −1, by 1.96 and 1.99 eV in PBEsol. Its other charges were started only there, and on another site its levels may differ.", "Only the nearest neighbours are listed, so longer bonds may be left out.", "The remaining notes are on the crystal's structure and ground state.", "In a crystal of molecules, the gap in r²SCAN+rVV10 was typically 35 to 45% narrower than by G₀W₀ in our tests."], "caution": "Some of these results are doubtful; see the notes after them.", "structure": {"cell": {"a": 6.767, "b": 10.85, "c": 11.089, "alpha": 109.08, "beta": 103.18, "gamma": 91.89}, "sites": [["C", "2i", 0.0184, 0.2287, 0.4026], ["C", "2i", 0.1022, 0.1244, 0.4335], ["C", "2i", 0.1275, 0.3526, 0.4481], ["C", "2i", 0.1948, 0.1844, 0.9051], ["C", "2i", 0.1905, 0.3677, 0.8227], ["C", "2i", 0.2157, 0.1342, 0.0056], ["C", "2i", 0.2141, 0.321, 0.9301], ["C", "2i", 0.2123, 0.4989, 0.8425], ["C", "2i", 0.2583, 0.221, 0.1365], ["C", "2i", 0.2572, 0.4096, 0.064], ["C", "2i", 0.2566, 0.5835, 0.973], ["C", "2i", 0.2795, 0.355, 0.1649], ["C", "2i", 0.2762, 0.5469, 0.0838], ["C", "2i", 0.3023, 0.1442, 0.5092], ["C", "2i", 0.3134, 0.6715, 0.1922], ["C", "2i", 0.3176, 0.7694, 0.1388], ["C", "2i", 0.3264, 0.3724, 0.5253], ["C", "2i", 0.3493, 0.9142, 0.1909], ["C", "2i", 0.4138, 0.2677, 0.554], ["H", "2i", 0.0165, 0.0281, 0.398], ["H", "2i", 0.062, 0.4322, 0.4211], ["H", "2i", 0.1632, 0.119, 0.8033], ["H", "2i", 0.1528, 0.2964, 0.7235], ["H", "2i", 0.1988, 0.0288, 0.9835], ["H", "2i", 0.1953, 0.5376, 0.7628], ["H", "2i", 0.2023, 0.9538, 0.1872], ["H", "2i", 0.2741, 0.1829, 0.2169], ["H", "2i", 0.3099, 0.4197, 0.2661], ["H", "2i", 0.37, 0.0618, 0.5292], ["H", "2i", 0.4128, 0.4686, 0.5603], ["H", "2i", 0.4265, 0.9481, 0.1293], ["H", "2i", 0.4397, 0.9528, 0.2924], ["O", "2i", 0.228, 0.602, 0.3802], ["O", "2i", 0.2526, 0.8382, 0.402], ["O", "2i", 0.2828, 0.7166, 0.0065], ["S", "2i", 0.3256, 0.7112, 0.3598], ["Br", "2i", 0.2482, 0.7976, 0.7089]], "relaxed_in": "r²SCAN+rVV10", "starting_structure": "a measured one from the Crystallography Open Database"}, "values": {"host_band_gap_eV": 3.52, "stable_charges": [0, -1], "transition_levels": [{"charges": "0/-1", "above_valence_band_eV": 1.5, "below_conduction_band_eV": 2.02}]}, "ground_state": {"method": "r²SCAN+rVV10", "program": "our DFT code", "energy_above_hull_meV_per_atom": 237, "magnetic_order": "none"}, "notes_on_the_results": {"notes": ["VASP then ran HSE06 on two of the defect's structures and on the perfect cell, with the atoms held. Those are the states that were stable in r²SCAN or might become so, and the hybrid hasn't tested any other charge. The valence-band top is the perfect cell's highest level, moved by r²SCAN's step from its k-point to the true top, and the gap of 3.5 eV is HSE06's by our DFT code.", "As the Fermi level rises through the gap, the defect's charge goes from 0 to −1. (0/−1) lies 1.50 eV above the valence-band top and 2.02 eV below the conduction-band bottom. No positive state was found to be stable in the gap.", "Counting from the valence-band top, the study from r²SCAN+rVV10's energies, in the same gap, has (0/−1) at 1.49 eV.", "At a charge of −1, it has 2 C at 1.33 to 1.37 Å, where O had 2 C at 1.36 Å. At a charge of 0, with one unpaired electron and 59% of the atoms' spin on four C, it has 2 C at 1.32 to 1.37 Å, where O had 2 C at 1.36 Å.", "HSE06 often makes so wide a gap too narrow, by a few tenths of an eV or, in the widest, by over 2 eV, so levels may lie further from one edge or both than is given, and one just inside the true gap may be missed."], "on_the_method": {"known_error": "Only two deep acceptors' levels were checked, which were 0.06 and 0.13 eV deeper than measured."}}, "run_times": {"this_property": ["Our DFT code, r²SCAN single point, 2 runs (74 atoms): 19 s (16 k-points) and 40 s (60 k-points) on 16 vCPUs (Intel Xeon).", "Our DFT code, r²SCAN single point with band energies, 3 runs (74 atoms): from 35 s (16 k-points, bands at 15 k-points) to 62 s (16 k-points, bands at 77 k-points) on 16 vCPUs (Intel Xeon), summing to 2.3 min.", "Our DFT code, HSE06 single point with band energies (74 atoms, 12 k-points, bands at 1 k-point): 4.8 min on 32 vCPUs (Intel Xeon).", "Our DFT code, r²SCAN DFPT Γ-point phonons, permittivity and Born charges with their ground state (74 atoms, 36 k-points, further k-points of its own for the field's response): 12 min on 16 vCPUs (Intel Xeon).", "pydefect, finite-size charge corrections, 13 runs: 2 to 3 s each on 4 vCPUs, summing to 32 s.", "Its runs, timed or not, include those on the perfect crystal, and the semilocal search for the defect's structures."]}}